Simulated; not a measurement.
{"formula": "Zr2GaGe", "space_group": "P2_1/m", "property": "orbital make-up of the electronic states", "method": {"name": "r²SCAN, with Löwdin's projections of the states", "program": "our DFT code", "known_error": "In our tests on 61 crystals, our DFT code and VASP agreed within 0.05 eV on a centre and 1 point on a share nine times in ten, but another choice of orbitals often changes a share by 10 to 60% of itself, and typically moves a centre by 0.1 eV, or by 0.3 for an early metal's d and 0.7 for a metal's p."}, "notes": ["Our DFT code projects the states on free atoms' orbitals, made orthogonal by Löwdin's method, and our own script averages over energy, so counts and shares are approximate.", "A shell's centre is the mean energy of the middle 80% of its filled states, over all its element's atoms, and its marks are the means around their 10% and 90% points. Its count includes its share of the bonds, so a formally empty shell has one too.", "Energies are from the Fermi level, and states are counted down to −17 eV. A shell may have gaps between its marks, so its centre is a mean and needn't be a level. Weight in a distant band can pull a mark far out, and the centre too.", "Densities of states are of both spins, and are converged to about 5%, except beside narrow peaks and in dips. Those at the Fermi level are averaged over about 0.1 eV, so beside a steep edge they take in its tail.", "The rest of the states lies in shells that aren't named, such as most elements' outer s, or in no orbital, as between the atoms. Most metals' empty p shells aren't projected on, so their neighbours' counts and shares take in part of that weight."], "structure": {"cell": {"a": 5.436, "b": 3.84, "c": 7.73, "beta": 110.17}, "sites": [["Zr", "2e", 0.2086, 0.25, 0.4271], ["Zr", "2e", 0.7168, 0.25, 0.9308], ["Ga", "2e", 0.6191, 0.25, 0.293], ["Ge", "2e", 0.1276, 0.25, 0.7924]], "relaxed_in": "r²SCAN", "starting_structure": "a calculated one from the Alexandria database"}, "values": {"filled_shells": {"Zr 4d": {"electrons_per_atom": 3.1, "centre_eV": -1.89, "lower_mark_eV": -5.8, "upper_mark_eV": -0.4}, "Ga 4s": {"electrons_per_atom": 1.1, "centre_eV": -6.78, "lower_mark_eV": -10.1, "upper_mark_eV": -3.2}, "Ga 4p": {"electrons_per_atom": 2.3, "centre_eV": -2.75, "lower_mark_eV": -7.6, "upper_mark_eV": -1.0}, "Ge 4s": {"electrons_per_atom": 1.2, "centre_eV": -9.17, "lower_mark_eV": -10.6, "upper_mark_eV": -5.5}, "Ge 4p": {"electrons_per_atom": 2.9, "centre_eV": -3.2, "lower_mark_eV": -6.3, "upper_mark_eV": -1.6}}, "states_at_the_fermi_level_per_eV_per_atom": 0.38, "mean_states_per_eV_per_atom_in_ranges_from_the_fermi_level": {"−1.5 to 0 eV": 0.63, "−0.3 to 0 eV": 0.43, "0 to 0.3 eV": 0.37, "0 to 1.5 eV": 0.4}, "shares_at_the_fermi_level_percent": {"Zr 4d": 86, "Ga 4p": 6, "Ge 4p": 4, "the rest": 4}, "states_at_the_fermi_level_per_eV_per_atom_of_its_element": {"Zr 4d": 0.66, "Ga 4s": 0.004, "Ga 4p": 0.085, "Ge 4s": 0.004, "Ge 4p": 0.058}}, "ground_state": {"method": "r²SCAN", "program": "our DFT code", "energy_above_hull_meV_per_atom": 0, "magnetic_order": "none"}, "notes_on_the_results": {"notes": ["Within 1.5 eV of the Fermi level the density of states, per eV and atom and averaged over about 0.1 eV, is highest (0.84) at −1.15 eV. It stays above half of that from −1.93 to −0.08 eV, which reaches beyond those 1.5 eV. Within 1.5 eV of the Fermi level it is lowest (0.26) at +0.70 eV."]}, "run_times": {"this_property": ["Our DFT code, r²SCAN single point with density of states (8 atoms, 315 k-points, 1,989-point k-mesh for the density of states): 28 s on 16 vCPUs (AMD EPYC)."]}}